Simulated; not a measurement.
{"formula": "Fe3VSe4", "space_group": "P-4", "property": "a calculation that gave no result", "of": {"calculation": "magnetocrystalline anisotropy", "settings": {"functional": "r2SCAN", "self-consistent": false}}, "method": {"name": "magnetocrystalline anisotropy, for the crystal as relaxed in r²SCAN", "program": "dft"}, "notes": ["The remaining notes are on the crystal's structure and ground state.", "r²SCAN's large moments can open a gap in a chalcogenide or pnictide of Fe, Co or Ni that is really a metal, as FeSe is, though a real gap may also be over twice as wide.", "r²SCAN can choose the wrong magnetic order, or give one to a crystal that really has none.", "r²SCAN puts the magnetic metals Cr, Fe and Co too low in energy beside many of their compounds, so this crystal's energy above the hull may be too high."], "caution": "The crystal's structure or ground state is in some doubt; see the notes after the results.", "structure": {"cell": {"a": 5.622, "c": 5.529}, "sites": [["Fe", "1a", 0, 0, 0], ["Fe", "2g", 0, 0.5, 0.4799], ["V", "1b", 0, 0, 0.5], ["Se", "4h", 0.2412, 0.2599, 0.7491]], "relaxed_in": "r²SCAN", "starting_structure": "a calculated one from the Alexandria database"}, "ground_state": {"method": "r²SCAN", "program": "dft", "energy_above_hull_meV_per_atom": 70, "magnetic_order": "antiferromagnetic"}, "notes_on_the_results": {"notes": ["The anisotropy is not settled, since the spins' response to spin–orbit coupling comes out unstable. An unstable response may be the method's fault, or the calculated collinear order may be no minimum.", "The remaining notes are on the crystal's structure and ground state.", "The crystal's relaxation began in space group P-43m with 8 atoms in the primitive cell, and didn't keep that symmetry.", "Against the structure on which the magnetic orders were first compared, the lowest one's relaxation strains the crystal by up to 1.7% and shifts atoms by up to 0.11 Å."]}, "run_times": {"this_calculation": ["r²SCAN single point with force-theorem magnetic anisotropy, stopped by an error, 3 runs (16 atoms, 75 k-points, spin-polarised): 1.8 to 2.8 min each on 16 vCPUs (AMD EPYC), summing to 6.3 min."]}}